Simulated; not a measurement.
{"formula": "HfNiPdIn", "space_group": "F-43m", "property": "optical response and colour of a metal", "method": {"name": "r²SCAN", "program": "dft", "known_error": "In our tests on 21 metals, its reflectance near 633 nm missed the measured one by 4 percentage points in the median, but by 19 to 28 in copper, TiN and AuAl₂, and in an earlier test by 38 in VN."}, "notes": ["The spectrum is that of independent particles, without local fields or spin–orbit coupling. The free electrons' damping isn't calculated, but taken as 0.1 eV. The transitions between bands are smeared by 0.1 eV, and their lifetimes, which would smooth peaks and dips, are left out.", "A reflectance is a flat surface's at normal incidence, and the colour is that of its mirror reflection in daylight. They and ε are means over polarisations. The film is free-standing and has that mean ε, and the sunlight is AM1.5G. The sphere is far smaller than the wavelength, and a value for a range is a mean over photon energy. The dip is the lowest clear local minimum from 390 to 750 nm, and its place is only rough.", "The lowest plasmon is taken as the first energy at which ε₁ rises through zero with an ε₂ under 2, or under 5 if that zero is sharp. The strongest peak of energy loss can lie far higher. Over 8 eV ε₁ often grazes zero, so the plasmon can be many eV wide, and another zero could have counted. Its energy hasn't been tested against measurement."], "values": {"unscreened_plasma_energy_of_free_electrons_eV": 4.45, "lowest_plasmon_eV": 13.6, "interband_onset_eV": null, "reflectance_percent": {"450 nm": 39, "550 nm": 42, "633 nm": 47, "650 nm": 46}, "permittivity_at_633_nm": {"ε1": 0.73, "ε2": 14}, "dip_in_reflectance": {"wavelength_nm": 480, "reflectance_percent": 37}, "interband_ε2": {"0.5 eV": 45, "0.75 eV": 37, "1 eV": 41, "1.25 eV": 21, "1.5 eV": 14, "2 eV": 14, "3 eV": 11, "5 eV": 11}, "colour_CIELAB": {"L*": 71, "a*": 6, "b*": 5, "C*": 8}, "sunlight_absorbed_by_an_opaque_piece_percent": 45, "daylight_through_a_10_nm_film_percent": 38, "absorption_of_a_small_sphere_in_water_um2_per_um3": {"400 to 700 nm": 18, "700 to 1350 nm": 7.4}, "mean_interband_ε2_from_800_to_2500_nm": 31}, "structure": {"cell": {"a": 6.404}, "sites": [["Hf", "4a", 0, 0, 0], ["Ni", "4c", 0.25, 0.25, 0.25], ["Pd", "4d", 0.75, 0.75, 0.75], ["In", "4b", 0.5, 0.5, 0.5]], "relaxed_in": "r²SCAN", "starting_structure": "a calculated one from the Open Quantum Materials Database"}, "ground_state": {"method": "r²SCAN", "program": "dft", "energy_above_hull_meV_per_atom": 53, "magnetic_order": "none"}, "notes_on_the_results": {"notes": ["The mean ε₁ first rises through zero at 1.81 eV, but with an ε₂ of 13 that is too damped to count as a plasmon. The lowest zero that is sharp, or has little loss, is the plasmon at 13.60 eV.", "Up to 8 eV, the mean ε₂ of the transitions between bands has local peaks of 18 at 4.2 eV and 9.5 at 5.9 eV. It is already over 1 at 0.3 eV, the lowest energy that is looked at, so no onset is given. A clear window, in which it stays under 1 just above the plasmon, is looked for only where the plasmon lies under 5 eV.", "Between 0.5 and 5 eV, a small sphere of it in water absorbs with its most prominent peak at 3.36 eV, where its cross-section for each volume is 24 μm² per μm³ and ε is 3.8 + 10i. By 5 eV that cross-section has risen further, to 48. The sphere's plasmon needs ε₁ near −3.5 and a small ε₂."]}, "run_times": {"this_property": ["r²SCAN single point with independent-particle optics (4 atoms, 1,024 k-points, 75 bands, k·p interpolation between the k-points): 36 s on 4 vCPUs (AMD EPYC)."]}}